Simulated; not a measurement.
{"material": "amorphous Zn₇₀Zr₂₂In₈ oxide", "family": "amorphous oxide semiconductors", "design": {"base": "Zn", "second": "Zr", "second_percent": 22, "third": "In", "third_percent": 8, "fourth": null, "fourth_percent": 0}, "nominal_atomic_percent": {"In": 3.54, "O": 55.75, "Zn": 30.97, "Zr": 9.73}, "method": "One cell of this glass, which learned potentials quenched from the melt and DFT then relaxed. One cell's values scatter about the glass's. Springs kept the hot anions from pairing. So fast a quench leaves more disorder than a real glass has, and the composition may really crystallise or unmix. VASP then calculated the cells in r²SCAN+rVV10 at one k-point, without spin. A learned potential proposes how the ions follow a strain or a field, and directions in which it slides are pinned. That can leave one cell's modulus a fifth too high. The moduli are Voigt's averages, an upper bound. Neighbours are counted within 1.32 times the cation's usual distance to its three nearest anions, and their means are over the cations. The mean bond length averages each kind of bond's median. The formation energy is from the elements' crystals and molecules, with no correction. The electrons' responses are plain r²SCAN's. The spectrum is of independent electrons on a finer mesh, with the empty bands raised by HSE06's shift. Tauc's line is fitted where α is 30,000 to 200,000 per cm, and no gap is given where it ends well below the cells' lowest transitions. The index is at 633 nm, from ε∞ in a finite field, with that spectrum's dispersion.", "check_against_measurements": {"summary": "Against measurements on dense films and bulk glasses of oxides and oxynitrides, this method's mean error, and its root-mean-square error in a change, were: density 1% low and 5% (45 cases); Young's modulus 18% low and 21% (29 cases); index 1% high and 3% (34 cases); dielectric constant κ 3% low and 37% (76 cases); Tauc gap 13% low and 23% (31 cases, and 1 with no value). Over amorphous materials of all sorts, they were 1% high and 2% for 50 bond lengths, and 1% high and 13% for 53 coordination numbers. No formation energy or thermal conductivity was compared.", "properties": {"density": {"bar": "met", "least_change_taken_as_resolved": "12%"}, "Young's modulus": {"bar": "missed, with an error in a change of 21% (23% among films), against a bar of 11% and 64% for predicting no change", "least_change_taken_as_resolved": "26%"}, "refractive index": {"bar": "missed, with an error in a change of 4.1% among films, against a bar of 3.5% and 19% for predicting no change", "least_change_taken_as_resolved": "7%"}, "dielectric constant κ": {"bar": "missed, with an error in a change of 37% (45% among films), against a bar of 15% and 90% for predicting no change", "least_change_taken_as_resolved": "57%"}, "mean bond length": {"bar": "missed, with an error in a change of 2.7% among films, against a bar of 2% and 22% for predicting no change", "least_change_taken_as_resolved": "4%"}, "mean coordination number": {"bar": "missed, with an error in a change of 13% (15% among films), against a bar of 10% and 69% for predicting no change", "least_change_taken_as_resolved": "17%"}}}, "atoms_in_the_cell": {"In": 4, "O": 57, "Zn": 31, "Zr": 10}, "density_g_per_cm3": 5.566, "youngs_modulus_gpa": 88.209, "mean_coordination": 4.8, "mean_bond_length_angstrom": 2.04, "formation_energy_ev_per_atom": -2.133, "bulk_modulus_gpa": 97.93, "shear_modulus_gpa": 32.673, "failures": [], "structure_from_the_learned_potential": {"cubic_cell_side_angstrom": 10.915, "positions_angstrom": {"In": [[5.18, 10.231, 9.669], [7.641, 4.473, 8.168], [3.186, 5.187, 3.336], [0.45, 0.809, 10.491]], "O": [[7.717, 7.024, 4.445], [9.099, 8.734, 8.988], [4.789, 5.859, 0.307], [5.192, 5.847, 3.093], [7.648, 5.915, 9.832], [4.15, 8.878, 0.263], [10.669, 7.751, 2.805], [2.063, 0.649, 0.859], [8.587, 5.665, 6.627], [7.458, 10.132, 10.641], [1.004, 4.436, 4.057], [3.201, 10.183, 8.935], [2.451, 6.882, 4.842], [10.607, 0.44, 4.344], [6.825, 7.682, 1.342], [9.276, 7.585, 0.615], [8.475, 9.521, 3.188], [3.424, 2.92, 10.637], [4.822, 8.472, 3.449], [8.517, 5.417, 2.563], [2.638, 6.813, 1.928], [1.025, 8.325, 10.458], [5.272, 1.075, 10.759], [1.492, 1.823, 6.212], [8.306, 9.289, 6.491], [10.73, 5.055, 0.593], [4.451, 0.384, 2.533], [3.238, 9.996, 5.886], [7.565, 3.668, 0.823], [10.432, 2.558, 2.557], [6.14, 8.445, 8.984], [6.464, 0.337, 8.209], [1.077, 9.038, 7.124], [3.929, 4.241, 8.027], [7.483, 0.807, 4.667], [7.503, 1.231, 1.809], [10.415, 10.667, 1.162], [1.189, 4.746, 7.299], [9.675, 3.462, 5.395], [3.57, 4.168, 5.15], [8.875, 1.239, 9.684], [5.79, 6.418, 6.351], [2.455, 4.005, 1.792], [6.578, 3.279, 6.74], [3.682, 1.538, 7.706], [6.389, 3.274, 9.474], [0.24, 10.894, 8.625], [7.313, 3.342, 3.88], [9.067, 0.939, 6.855], [9.604, 3.879, 8.563], [5.064, 2.995, 2.369], [4.924, 1.42, 5.081], [2.107, 1.823, 3.405], [3.303, 7.464, 8.028], [0.872, 2.491, 9.244], [2.11, 9.645, 2.955], [1.827, 5.543, 9.949]], "Zn": [[5.023, 4.523, 6.413], [8.842, 5.281, 0.54], [0.503, 4.187, 2.146], [10.822, 8.77, 1.077], [2.714, 5.681, 8.284], [3.229, 4.773, 0.09], [1.17, 6.57, 0.545], [10.255, 4.692, 6.868], [3.202, 10.07, 1.399], [0.838, 0.203, 2.707], [10.132, 1.986, 8.167], [2.537, 8.148, 6.277], [5.175, 7.438, 7.779], [6.189, 4.795, 10.675], [5.701, 7.151, 4.549], [4.527, 2.609, 9.143], [8.605, 2.887, 2.417], [0.093, 8.848, 8.737], [2.241, 2.992, 7.775], [3.191, 2.207, 5.042], [2.776, 8.443, 9.66], [5.518, 1.436, 6.905], [8.468, 10.486, 1.463], [1.592, 7.83, 3.374], [7.962, 7.437, 6.36], [0.311, 4.283, 9.751], [6.439, 4.503, 2.53], [8.349, 5.007, 4.61], [8.012, 2.424, 5.716], [1.844, 5.232, 5.623], [3.786, 10.032, 4.067]], "Zr": [[8.918, 10.461, 4.935], [0.355, 2.448, 4.486], [7.697, 8.024, 10.322], [8.643, 7.481, 2.648], [3.375, 2.122, 1.539], [4.806, 7.453, 1.655], [5.977, 1.484, 3.368], [8.357, 10.563, 8.32], [2.149, 10.865, 7.345], [7.155, 1.737, 10.722]]}}, "structure_relaxed_by_dft": {"cubic_cell_side_angstrom": 10.874, "positions_angstrom": {"In": [[5.129, 10.23, 9.641], [7.597, 4.471, 8.137], [3.19, 5.123, 3.296], [0.367, 0.815, 10.44]], "O": [[7.69, 6.999, 4.445], [9.071, 8.666, 8.973], [4.79, 5.868, 0.306], [5.171, 5.838, 3.093], [7.57, 5.902, 9.783], [4.135, 8.856, 0.264], [10.62, 7.681, 2.805], [2.019, 0.674, 0.827], [8.561, 5.662, 6.617], [7.443, 10.11, 10.584], [0.998, 4.426, 4.028], [3.152, 10.162, 8.918], [2.501, 6.847, 4.815], [10.588, 0.435, 4.362], [6.796, 7.7, 1.35], [9.245, 7.502, 0.604], [8.434, 9.476, 3.185], [3.427, 2.941, 10.546], [4.812, 8.471, 3.462], [8.415, 5.388, 2.54], [2.634, 6.79, 1.917], [1.02, 8.293, 10.446], [5.224, 1.081, 10.791], [1.465, 1.817, 6.215], [8.271, 9.277, 6.508], [10.689, 5.011, 0.596], [4.417, 0.384, 2.512], [3.182, 9.988, 5.856], [7.577, 3.615, 0.781], [10.406, 2.483, 2.538], [6.125, 8.476, 8.934], [6.492, 0.43, 8.289], [1.044, 8.966, 7.068], [3.919, 4.241, 7.96], [7.473, 0.798, 4.62], [7.46, 1.218, 1.793], [10.35, 10.62, 1.164], [1.192, 4.751, 7.269], [9.646, 3.471, 5.378], [3.56, 4.104, 5.103], [8.924, 1.242, 9.702], [5.778, 6.354, 6.342], [2.449, 3.97, 1.749], [6.566, 3.266, 6.709], [3.677, 1.521, 7.643], [6.363, 3.257, 9.428], [0.185, 10.82, 8.57], [7.289, 3.318, 3.875], [9.022, 0.948, 6.835], [9.558, 3.88, 8.538], [5.05, 3.011, 2.355], [4.934, 1.352, 5.068], [2.107, 1.824, 3.403], [3.321, 7.459, 8.006], [0.873, 2.471, 9.186], [2.062, 9.612, 2.929], [1.808, 5.546, 9.895]], "Zn": [[5.013, 4.475, 6.335], [8.808, 5.264, 0.523], [0.51, 4.115, 2.122], [10.767, 8.739, 1.094], [2.712, 5.688, 8.239], [3.222, 4.79, 0.07], [1.145, 6.532, 0.559], [10.226, 4.715, 6.856], [3.118, 10.03, 1.362], [0.811, 0.243, 2.681], [10.104, 2.004, 8.098], [2.558, 8.125, 6.249], [5.199, 7.377, 7.776], [6.157, 4.743, 10.672], [5.665, 7.133, 4.565], [4.522, 2.615, 9.057], [8.58, 2.856, 2.406], [0.104, 8.754, 8.704], [2.242, 2.997, 7.748], [3.202, 2.14, 5.04], [2.773, 8.398, 9.647], [5.537, 1.406, 6.884], [8.408, 10.435, 1.466], [1.582, 7.788, 3.376], [7.968, 7.433, 6.345], [0.308, 4.262, 9.708], [6.434, 4.508, 2.534], [8.311, 4.98, 4.613], [7.995, 2.402, 5.692], [1.857, 5.209, 5.589], [3.747, 10.039, 4.04]], "Zr": [[8.9, 10.413, 4.929], [0.365, 2.442, 4.485], [7.646, 7.983, 10.291], [8.589, 7.456, 2.642], [3.396, 2.103, 1.469], [4.772, 7.451, 1.677], [5.963, 1.475, 3.338], [8.378, 10.511, 8.333], [2.093, 10.829, 7.331], [7.131, 1.715, 10.649]]}}, "run_times": ["melt and quench on the learned potential PET-MAD-S 1.6, 6 runs (97 to 104 atoms): 2,281 to 3,398 s each on 16 vCPUs (AMD EPYC, Intel Xeon).", "r²SCAN+rVV10 relaxation in VASP, 6 runs (97 to 104 atoms): 605 to 2,337 s each on 16 vCPUs (AMD EPYC, Intel Xeon).", "r²SCAN response to a field in VASP, 4 runs (97 to 104 atoms): 1,932 to 2,855 s each on 16 vCPUs (AMD EPYC, Intel Xeon).", "r²SCAN+rVV10 force constants in VASP, 4 runs (97 to 104 atoms): 1,393 to 5,738 s each on 16 vCPUs (AMD EPYC, Intel Xeon).", "r²SCAN+rVV10 elastic constants in VASP, 6 runs (97 to 104 atoms): 2,501 to 6,565 s each on 16 vCPUs (AMD EPYC, Intel Xeon).", "HSE06 levels in VASP, 4 runs (97 to 104 atoms): 241 to 476 s each on 16 vCPUs (AMD EPYC, Intel Xeon).", "r²SCAN optical spectrum in VASP, 4 runs (97 to 104 atoms): 1,373 to 2,415 s each on 16 vCPUs (AMD EPYC, Intel Xeon)."]}